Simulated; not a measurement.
{"formula": "Cu2PS3", "space_group": "Imm2", "property": "electric field gradients and quadrupole couplings", "method": {"name": "r²SCAN", "program": "dft", "known_error": "In our tests on 74 crystals, 83 quadrupole couplings of various elements lay typically 10% from the measured ones, and within 25% four times in five, though small ones can be far off."}, "notes": ["The gradients are for atoms at rest. Vzz is the tensor's principal value of largest size. A coupling is the size of eQVzz/h, for the isotope's tabulated quadrupole moment Q (Stone, IAEA, INDC(NDS)-0833, 2021). A site's number counts its element's sites in the structure's order."], "caution": "Some of these results are doubtful; see the notes after them.", "structure": {"cell": {"a": 4.031, "b": 10.712, "c": 4.815}, "sites": [["Cu", "4d", 0, 0.3368, 0], ["P", "2a", 0, 0, 0.0064], ["S", "2b", 0, 0.5, 0.3102], ["S", "4d", 0, 0.158, 0.2637]], "relaxed_in": "r²SCAN", "starting_structure": "a calculated one from the Alexandria database"}, "values": {"sites": {"Cu": {"Vzz_1e21_V_per_m2": -0.79, "asymmetry": 0.06, "Vzz_axis": "along a", "isotope": "63Cu", "quadrupole_coupling_size_MHz": 4.21, "highest_NQR_line_MHz": 2.11}, "P": {"Vzz_1e21_V_per_m2": -4.99, "asymmetry": 0.57}, "S1": {"Vzz_1e21_V_per_m2": 19.2, "asymmetry": 0.48, "isotope": "33S", "quadrupole_coupling_size_MHz": 32.1, "highest_NQR_line_MHz": 16.7}, "S2": {"Vzz_1e21_V_per_m2": 15.8, "asymmetry": 0.13, "isotope": "33S", "quadrupole_coupling_size_MHz": 26.5, "highest_NQR_line_MHz": 13.3}}}, "ground_state": {"method": "r²SCAN", "program": "dft", "energy_above_hull_meV_per_atom": 73, "magnetic_order": "none"}, "notes_on_the_results": {"notes": ["By Löwdin's projections, Cu's d orbitals hold 9.79 electrons, and dxy + dx²−y² − (dxz + dyz)/2 − dz² is +0.01, with z along the axis of Vzz. These counts move charge from anions to cations, so they compare only between sites with like neighbours, and to about 0.03 electron. A positive imbalance makes Vzz more positive, but uneven p orbitals, which aren't counted, often outweigh it.", "At P, S1 and S2, a coarser mesh of k-points may change the gradient by up to a quarter, or by 0.04 × 10²¹ V/m² where it is small."]}, "run_times": {"this_property": ["r²SCAN single point with electric field gradients, 2 runs (6 atoms): 9 s (2,000 k-points) and 24 s (3,840 k-points) on 16 vCPUs (AMD EPYC).", "r²SCAN single point (6 atoms, 864 k-points): 31 s on 4 vCPUs (AMD EPYC).", "Together these used 11 vCPU-minutes."]}}